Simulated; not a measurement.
{"conductor": "Mo (bcc)", "boundary": "Σ17 (530)[001] symmetric tilt boundary", "disorientation_deg": 28.1, "guest": "Ag", "series": ["The resistance that guests add to the Σ17 (530)[001] symmetric tilt boundary of Mo (bcc)", "The resistance that Ag adds to conductors' grain boundaries"], "method": "Landauer transmission at zero bias between two semi-infinite perfect crystals, from plane-wave PAW DFT in our DFT code, in r²SCAN, PBEsol and LAK (the meta-GGA of Lebeda, Aschebrock and Kümmel), all on one structure. The junction's potential comes from a slab of 92 atoms, with about 15 Å or more of each crystal, k-points that span 38 Å or more, a Gaussian smearing of 0.1 eV and no search for lower electronic states. Each crystal's potential comes from a bulk run of its own. The plane waves fade out smoothly around 450 eV in r²SCAN, 330 eV in PBEsol and 570 eV in LAK. The conductance per area, G, is averaged over the electrons' energies at 300 K, with the atoms at rest, and is summed over 1,198 inequivalent k-points in r²SCAN, which the program refined. With G₁ and G₂ the perfect crystals' ballistic conductances, the specific resistance is 1/G − (1/G₁ + 1/G₂)/2, a formula that takes the arriving electrons' directions to be randomised. 1 fΩ m² is 10⁻¹⁵ Ω m². Those sizes and methods are of the cell with 3.46 guests per nm². The clean boundary has the same cutoffs, in its own repeat.", "structure_found_by": "The clean boundary is flat, ordered and at 0 K. 2,924 trials on interatomic potentials, ranked by the learned potential PET-MAD, proposed its forms. r²SCAN relaxed the best in a periodic bicrystal, whose boundaries are about 13 Å apart, and this is the lowest that ended soundly, or the simplest that ties with it. It was then set between two perfect crystals at r²SCAN's lattice, which were held at the offset of that bicrystal's grains, and r²SCAN relaxed the 20 Å between them again, in a slab with about 7 Å or more of each. At 1.15 guests per nm², a learned potential proposed the guest's sites, r²SCAN relaxed 6 of them, and the lowest sound one was taken. Each denser cell starts from that site in a smaller repeat, with no new search, so it needn't be the lowest form at its coverage, and whether it would form wasn't calculated. Every cell was relaxed as a bicrystal with guests at one of its two boundaries, whose grains could part and slide, and then between perfect crystals as the clean one was. The guests are an ordered array, and not a random one. The dilute guest had no moment over 0.1 μB, so no cell has spin.", "tests": "On 15 ordered grain boundaries in 11 conductors, 25 Å of each crystal in the slab changed the resistance by at most 0.5%. Relaxing a region about 10 Å thicker around each of those boundaries changed its resistance by at most 2%. As a second code, SIESTA with TBtrans repeated 200 of our smaller ordered boundaries in PBEsol, on the same structures and by the same formula. Of those, 95 had a guest, and 183 were drawn at random. It gave no result on 2 more. Our DFT code's whole resistance differed from SIESTA's by a median 1.3%, and by at most 20%. In seven null tests, in which the guest was the host's own atom in a shaken supercell, the resistance came within 1.5% of the clean boundary's, and our margin for a real change is twice that. Without the refined run, what the guests add in the main method moved by a median 0.2% of the clean boundary's resistance, and by at most 3%, in 51 cells of 19 cases. A null test at copper's coherent twin was then 3.6% off, so without that run the margin is 7% at a boundary that reflects under a tenth.", "lab_check": "We found no usable measurement of what a known amount of an impurity adds to a boundary's resistance. On elemental metals' clean boundaries this method missed its lab check, as in earlier studies, since real polycrystals resisted up to several times as much.", "the_dilute_site": {"about": "In r²SCAN, PBEsol and RPBE, on r²SCAN's structures, scaled to each method's lattice, at a fixed length and at 0 K. A negative energy favours the boundary over the guest's lowest site in the bulk. In 20 tests, twice the area moved such an energy by about 0.04 eV on average (3 to 6% of the mean size), and by 0.2 eV at most. The lab check above isn't of these energies.", "sort": "in place of Mo", "distance_from_the_boundary's_plane_A": 1.69, "segregation_energy_eV": {"r²SCAN": -0.89, "PBEsol": -0.83, "RPBE": -0.85}}, "by_coverage": [{"guests_per_nm2": 1.15, "guests'_spacing_along_their_rows_and_between_those_A": [9.5, 9.2], "doubts": ["Some of these results are doubtful; see the notes after them."], "results": {"r²SCAN": {"specific_resistance_fOhm_m2": 0.858, "conductance_per_fOhm_m2": 0.5906, "perfect_crystal's_ballistic_conductance_per_fOhm_m2": 1.2, "percent_of_channels_reflected": 50.7, "program's_estimate_of_the_k_sum's_error_in_the_conductance_percent": 0.8}, "PBEsol": {"specific_resistance_fOhm_m2": 0.817, "conductance_per_fOhm_m2": 0.6148, "perfect_crystal's_ballistic_conductance_per_fOhm_m2": 1.24, "percent_of_channels_reflected": 50.3, "program's_estimate_of_the_k_sum's_error_in_the_conductance_percent": 0.8}, "LAK": {"specific_resistance_fOhm_m2": 0.911, "conductance_per_fOhm_m2": 0.5628, "perfect_crystal's_ballistic_conductance_per_fOhm_m2": 1.16, "percent_of_channels_reflected": 51.3, "program's_estimate_of_the_k_sum's_error_in_the_conductance_percent": 0.8}}, "clean_boundary's_specific_resistance_fOhm_m2": {"r²SCAN": 0.861, "PBEsol": 0.811, "LAK": 0.937}, "added_resistance_fOhm_m2": {"r²SCAN": -0.003, "PBEsol": 0.006, "LAK": -0.025}, "added_as_percent_of_the_clean": {"r²SCAN": 0, "PBEsol": 1, "LAK": -3}, "agreement": "The change is within our margin of 3% in every method.", "in_r²SCAN": {"guest's_neighbours_within_1.25_times_its_shortest_bonds_A": {"Mo": [2.75, 2.76, 2.8, 2.83, 2.84, 2.95, 2.97, 3.04, 3.1, 3.15, 3.16, 3.27, 3.37, 3.43]}, "widening_over_the_clean_boundary_A": 0.02, "grains'_slide_from_the_start_A": 0.22, "largest_change_in_a_distance_under_3.5_A_from_the_start_A": 0.17, "guest's_Bader_charge_e": -0.53}, "notes_on_the_results": {"doubts": ["In r²SCAN and PBEsol and LAK this cell or the clean one lacks the second, refined self-consistent run, so their difference is less sure."]}}, {"guests_per_nm2": 3.46, "guests'_spacing_along_their_rows_and_between_those_A": [3.2, 9.2], "doubts": ["Some of these results are doubtful; see the notes after them."], "results": {"r²SCAN": {"specific_resistance_fOhm_m2": 0.925, "conductance_per_fOhm_m2": 0.5685, "perfect_crystal's_ballistic_conductance_per_fOhm_m2": 1.2, "percent_of_channels_reflected": 52.6, "program's_estimate_of_the_k_sum's_error_in_the_conductance_percent": 0.8}, "PBEsol": {"specific_resistance_fOhm_m2": 0.88, "conductance_per_fOhm_m2": 0.592, "perfect_crystal's_ballistic_conductance_per_fOhm_m2": 1.24, "percent_of_channels_reflected": 52.1, "program's_estimate_of_the_k_sum's_error_in_the_conductance_percent": 0.9}, "LAK": {"specific_resistance_fOhm_m2": 0.993, "conductance_per_fOhm_m2": 0.5382, "perfect_crystal's_ballistic_conductance_per_fOhm_m2": 1.16, "percent_of_channels_reflected": 53.5, "program's_estimate_of_the_k_sum's_error_in_the_conductance_percent": 0.8}}, "clean_boundary's_specific_resistance_fOhm_m2": {"r²SCAN": 0.861, "PBEsol": 0.811, "LAK": 0.937}, "added_resistance_fOhm_m2": {"r²SCAN": 0.065, "PBEsol": 0.069, "LAK": 0.057}, "added_as_percent_of_the_clean": {"r²SCAN": 8, "PBEsol": 8, "LAK": 6}, "agreement": "All 3 methods with a value have it raise the resistance, by 6% to 8%.", "in_r²SCAN": {"guest's_neighbours_within_1.25_times_its_shortest_bonds_A": {"Mo": [2.77, 2.78, 2.85, 2.85, 2.87, 2.94, 3.04, 3.06, 3.1, 3.36, 3.37, 3.42], "Ag": [3.15, 3.15]}, "widening_over_the_clean_boundary_A": 0.07, "grains'_slide_from_the_start_A": 0.26, "largest_change_in_a_distance_under_3.5_A_from_the_start_A": 0.4, "guest's_Bader_charge_e": -0.47}, "notes_on_the_results": {"doubts": ["In r²SCAN and PBEsol and LAK this cell or the clean one lacks the second, refined self-consistent run, so their difference is less sure."]}}], "the_boundary": {"about": "In r²SCAN, for the clean boundary in the periodic bicrystal. A bond joins atoms within 3.8 Å. An atom is disturbed if its neighbours lie, as a root mean square, over a tenth of the shortest bond from their places in either grain.", "lattice_constants_A": [3.151, 3.151, 3.151], "energy_J_m2": 2.053, "excess_volume_A3_per_A2": 0.22, "repeat's_area_A2": 28.9, "the_boundary's_plane_is": "a glide plane", "disturbed_atoms_per_nm2": 34.6, "net_bonds_missing_per_nm2": 6.9, "shortest_distances_A": {"bicrystal": {"Mo–Mo": 2.45}, "bulk": {"Mo–Mo": 2.73}}}, "structure_at_3.46_guests_per_nm2": {"guest's_place_among_the_atoms_between_counted_from_0": 14, "repeat_in_the_plane_A": [[3.1508, 0.0, 0.0], [-1.5754, 9.186, 0.0]], "lower_crystal": {"fills_the_heights_below_A": 3.351, "vectors_A": [[3.1508, 0.0, 0.0], [1.5754, 9.186, 0.0], [1.5754, 2.1614, 0.5404]], "atoms_A": [["Mo", 0.386, 1.275, 6.323]]}, "atoms_between_A": [["Mo", -1.187, 8.84, 3.623], ["Mo", 1.961, 1.817, 4.166], ["Mo", 0.381, 3.979, 4.707], ["Mo", 1.959, 6.138, 5.244], ["Mo", 0.389, 8.3, 5.789], ["Mo", 0.385, 1.269, 6.326], ["Mo", 1.957, 3.429, 6.863], ["Mo", 0.385, 5.603, 7.403], ["Mo", -1.171, 7.751, 7.943], ["Mo", 1.976, 0.754, 8.489], ["Mo", 0.356, 2.883, 9.016], ["Mo", 1.912, 5.06, 9.508], ["Mo", 0.47, 7.213, 10.154], ["Mo", 0.517, 0.102, 10.571], ["Ag", 1.834, 2.363, 11.505], ["Mo", 0.188, 4.683, 11.56], ["Mo", 0.776, 9.01, 12.694], ["Mo", -0.679, 6.859, 12.82], ["Mo", 1.367, 4.493, 13.714], ["Mo", -0.243, 2.314, 14.162], ["Mo", 1.11, 0.182, 14.819], ["Mo", 1.121, 7.193, 15.214], ["Mo", -0.347, 5.072, 15.776], ["Mo", 1.23, 2.878, 16.333], ["Mo", 2.763, 0.722, 16.907], ["Mo", -0.392, 7.735, 17.427], ["Mo", 1.198, 5.592, 17.948], ["Mo", -0.375, 3.436, 18.486], ["Mo", 1.195, 1.272, 19.048], ["Mo", 1.194, 8.289, 19.581], ["Mo", -0.377, 6.13, 20.12], ["Mo", 1.2, 3.971, 20.66], ["Mo", 2.772, 1.813, 21.2], ["Mo", -0.382, 8.835, 21.744], ["Mo", 1.196, 6.672, 22.28], ["Mo", -0.377, 4.514, 22.823]], "upper_crystal": {"fills_the_heights_above_A": 23.095, "vectors_A": [[-3.1508, 0.0, 0.0], [-1.5754, -9.186, 0.0], [-1.5754, -2.1614, 0.5404]], "atoms_A": [["Mo", -0.376, 6.134, 20.123]]}}, "run_times": ["r²SCAN relaxation between two leads, in our DFT code (62 atoms): 21 s on one H200.", "r²SCAN relaxation of a bicrystal and its third vector, in our DFT code, 2 runs (144 atoms): 219 to 382 s each on 32 vCPUs (Intel Xeon).", "r²SCAN relaxation between two leads, in our DFT code, 2 runs (62 to 186 atoms): 171 to 711 s each on 32 vCPUs (AMD EPYC 9755).", "r²SCAN transmission in our DFT code, 3 runs (92 to 276 atoms): 106 to 460 s each on one H100.", "PBEsol transmission in our DFT code, 2 runs (92 to 276 atoms): 135 to 342 s each on one H100.", "LAK transmission in our DFT code, 2 runs (92 to 276 atoms): 144 to 493 s each on one H100.", "PBEsol transmission in our DFT code (92 atoms): 920 s on 32 vCPUs (AMD EPYC).", "LAK transmission in our DFT code (92 atoms): 1,602 s on 32 vCPUs (AMD EPYC).", "r²SCAN relaxation of a bicrystal and its third vector, in our DFT code, 2 runs (48 atoms): 49 to 671 s each on 16 vCPUs (Intel Xeon, Intel Xeon 6975P-C)."]}